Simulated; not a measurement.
{"material": "amorphous SiO₂/largely crystalline HfO₂ with an oxide layer of 75% Sn and 25% Ce", "family": "dipole layers between amorphous silica and largely crystalline hafnia", "design": {"dopant": "Sn", "codopant": "Ce", "share": 25}, "added_cations_1e14_per_cm2": {"Ce": 1.81, "Sn": 5.44}, "method": "Learned potentials made this structure. NEP89 quenched the two films, and PET-MAD relaxed them, and then, with every mass set to 25 u, melted the middle of the stack at 5000 K, held it at 3200 K for 4.5 ps, cooled it to 1400 K in 9 ps and then to 100 K, and relaxed it. r²SCAN at 500 eV (PAW, Γ point, dipole correction) then relaxed it for up to 12 steps, towards 0.12 eV/Å. Atoms tagged 0 stayed where the potentials put them, and those tagged 2 moved as one body. The undoped stacks' and crystalline oxides' values were calculated beforehand in the DFT code, with the same PAW files. A threshold shift is the vacuum step of a blank, which is the same stack with a layer of HfO₂, less this stack's.", "check_against_measurements": "This method missed its check: for six elements, differences between mean shifts were 0.32 V off, where 0.25 was allowed and predicting no change gives 0.44. That supports a large change's direction, and not its size. The other quantities are unchecked. No measured shift was compared for Ce. No measured shift was compared for Sn.", "limits": "There is no silicon channel, gate metal or fixed charge, and the layer was put at the interface by hand. The potentials have no explicit long-range electrostatics. PET-MAD's energies favour large dipoles more than r²SCAN's do, so it probably exaggerates differences between layers. The slab's free faces can set its gap. The melt's height is fixed by an assumed volume for each oxide, which the added thickness mostly repeats.", "note": "This is one small glass. Its step scatters from glass to glass by 0.6 to 1.2 V, depending on the layer, so only the mean of many is a prediction. A state's shares are as the DFT code divides it among the atoms, and another division would give other shares.", "zero_of_the_shifts": "The blank only adds HfO₂ to HfO₂, which should shift nothing, yet its vacuum step lies 0.26 ± 0.05 V from that of the stack with no layer, for an unknown cause. So the zero of these shifts is unsure by about that much, and those from the blank were mostly more negative than the measured ones. This layer's mean shift is negative from the blank and positive from the stack with no layer, so the calculation doesn't show which way it moves a threshold.", "threshold_shift_of_all_cells_V": {"mean": -0.17, "standard_error": 0.061, "cells": 120, "mean_from_the_stack_with_no_layer": 0.108}, "r2SCAN": {"vacuum_step_hafnia_less_silica_eV": -0.367, "slab_gap_eV": 0.955, "highest_filled_state_shares": {"O": 0.93, "Si": 0.0, "Hf": 0.06, "Sn": 0.0, "Ce": 0.0}, "lowest_empty_state_shares": {"O": 0.04, "Si": 0.0, "Hf": 0.0, "Sn": 0.0, "Ce": 0.96}, "threshold_shift_V": -0.087, "largest_force_left_eV_per_angstrom": 0.165, "dopants": {"Ce": {"effective_coordination_number": 3.83, "oxygen_bond_angstrom": 2.196, "share_of_its_oxygens_on_Si": 0.25, "share_of_its_oxygens_on_Hf": 1.0}, "Sn": {"effective_coordination_number": 5.04, "oxygen_bond_angstrom": 2.039, "share_of_its_oxygens_on_Si": 0.35, "share_of_its_oxygens_on_Hf": 0.62}}, "Si_O_Si_bridges": 42, "oxygens_on_one_Si": 13, "O_O_bonds": 0}, "structure_from_the_learned_potentials": {"cell_angstrom": [10.5, 10.5, 30.0], "elements": "O O Si Si Si O O O Si O O Si O O Si O Si O Si Si O O O O O Si O Si O O O O Si O Si Si O O Si O O O O Si O O O O O O Si O O Si O O O O O O Si O Si O Si Si O O O Si Si O O O O O O O Hf O O Hf O Hf O Hf Hf O Hf O Hf Hf O O Hf O O O Hf O O O O O O Hf O O Hf O O Hf O O Hf O Hf O Hf O Hf Hf Hf O Hf O Hf O O O Hf O O O O O O O O O Hf O O Hf O O O O Sn O Sn O O O Ce Sn Sn O Sn O O O Sn Ce O O O O", "tags": "111000111001100110111010000111100000001000100111101011110011111010111000221111211121221112211211222122211221112111112111122122111212121122111112111111111111111111111111", "positions_angstrom": [[5.402, 8.351, 10.369], [8.928, 1.058, 10.96], [0.927, 6.507, 11.59], [5.177, 0.056, 7.128], [10.236, 8.836, 7.514], [8.065, 0.122, 8.827], [5.693, 4.318, 13.1], [1.574, 7.781, 12.326], [5.363, 0.386, 12.73], [1.141, 4.42, 7.908], [4.697, 5.555, 5.947], [1.879, 4.026, 13.337], [6.047, 5.36, 18.79], [2.021, 5.082, 5.543], [1.091, 3.98, 6.341], [5.481, 5.601, 15.721], [5.622, 7.164, 11.462], [6.965, 6.523, 7.091], [9.253, 10.257, 9.975], [4.786, 4.59, 9.744], [1.289, 6.229, 9.998], [5.476, 10.496, 8.691], [8.155, 6.842, 9.478], [4.266, 1.364, 6.729], [8.49, 2.088, 7.098], [3.159, 6.142, 6.073], [2.283, 10.496, 5.757], [4.742, 9.77, 9.96], [1.071, 5.264, 12.618], [0.567, 0.184, 10.546], [5.072, 3.301, 10.696], [9.384, 10.019, 6.718], [2.674, 8.983, 6.271], [4.204, 9.258, 6.849], [2.622, 1.268, 6.741], [8.585, 3.684, 6.754], [8.774, 4.814, 7.935], [2.877, 6.382, 7.66], [2.117, 0.461, 9.852], [6.706, 0.15, 6.522], [2.934, 7.616, 5.389], [1.292, 8.655, 7.103], [9.312, 1.119, 13.526], [8.154, 0.487, 7.249], [1.854, 2.555, 6.163], [8.648, 9.094, 10.976], [3.2, 4.582, 9.465], [4.899, 7.287, 12.868], [2.502, 1.46, 11.068], [9.471, 7.399, 7.321], [4.691, 3.315, 12.29], [7.084, 4.106, 6.164], [7.26, 7.142, 11.871], [8.165, 1.2, 12.355], [6.978, 0.159, 12.695], [8.363, 4.81, 17.247], [10.009, 3.853, 5.908], [5.543, 4.683, 8.311], [5.242, 5.855, 10.629], [9.745, 6.793, 11.671], [8.496, 7.52, 10.866], [7.479, 2.644, 12.298], [9.751, 4.711, 16.377], [2.164, 1.002, 8.301], [7.177, 3.757, 13.416], [2.068, 5.464, 8.724], [3.223, 3.914, 12.459], [3.116, 9.661, 9.762], [4.736, 9.976, 13.895], [8.352, 6.4, 7.953], [6.032, 5.204, 6.837], [10.206, 9.215, 9.094], [9.35, 3.35, 22.966], [1.844, 10.21, 22.347], [9.625, 5.836, 15.243], [10.199, 0.513, 18.754], [9.84, 0.092, 16.022], [4.461, 0.066, 18.046], [3.287, 8.61, 22.796], [3.722, 7.308, 18.385], [7.834, 1.879, 17.311], [7.947, 8.61, 19.512], [9.929, 8.694, 24.611], [5.852, 3.614, 21.447], [1.875, 1.615, 24.272], [3.056, 1.574, 22.609], [4.092, 5.47, 19.517], [4.738, 5.571, 21.492], [3.545, 1.738, 19.024], [4.104, 3.392, 22.762], [8.662, 1.431, 22.762], [0.538, 0.048, 20.639], [7.45, 7.066, 22.119], [6.786, 4.766, 23.507], [5.91, 10.273, 21.673], [3.236, 4.996, 17.579], [9.741, 7.044, 22.725], [7.188, 7.757, 24.537], [5.912, 6.63, 23.586], [4.434, 0.676, 20.56], [9.855, 10.185, 22.471], [1.48, 3.566, 22.473], [1.956, 8.662, 24.426], [6.705, 1.948, 22.111], [0.722, 5.075, 17.052], [0.602, 6.936, 24.186], [1.698, 6.826, 22.487], [10.084, 8.758, 20.412], [8.24, 4.89, 19.361], [2.214, 5.152, 20.529], [1.868, 5.041, 24.495], [4.996, 7.306, 14.859], [1.841, 2.911, 18.653], [9.868, 8.319, 14.333], [8.45, 1.705, 19.18], [2.053, 1.749, 20.786], [8.695, 5.254, 22.727], [5.124, 8.775, 16.201], [0.845, 3.476, 20.398], [7.263, 7.643, 14.726], [0.491, 6.91, 20.617], [2.999, 5.187, 22.787], [0.487, 3.398, 24.167], [9.654, 3.411, 19.145], [8.358, 8.553, 23.132], [9.871, 1.433, 24.454], [8.704, 6.678, 13.743], [10.084, 5.113, 20.971], [9.887, 1.736, 21.034], [7.355, 10.347, 23.13], [2.126, 6.742, 17.195], [9.891, 5.224, 24.507], [7.224, 0.18, 15.397], [5.372, 8.402, 22.349], [7.537, 4.633, 21.185], [2.947, 8.275, 20.846], [3.917, 6.777, 23.847], [4.283, 0.034, 23.034], [7.788, 0.043, 20.337], [1.055, 7.07, 18.776], [8.368, 9.123, 15.712], [2.12, 10.225, 19.039], [6.97, 2.991, 19.513], [0.663, 10.283, 24.06], [2.196, 1.354, 16.537], [8.753, 6.789, 19.557], [5.935, 8.843, 19.875], [8.135, 8.813, 17.61], [0.998, 1.018, 12.408], [4.433, 2.532, 17.178], [8.708, 1.727, 15.504], [8.253, 4.883, 13.196], [2.878, 7.216, 15.098], [2.292, 4.203, 14.896], [4.939, 0.286, 15.954], [0.945, 10.481, 17.277], [3.956, 9.083, 19.323], [4.374, 3.413, 19.898], [2.066, 3.433, 16.709], [0.904, 2.758, 13.214], [1.375, 8.695, 16.432], [1.684, 10.313, 13.777], [1.42, 8.438, 14.269], [6.051, 4.047, 16.995], [4.878, 1.907, 13.101], [10.088, 3.162, 15.936], [4.921, 0.224, 11.216], [7.262, 3.102, 14.922]]}, "structure_after_r2SCAN": {"cell_angstrom": [10.5, 10.5, 30.0], "elements": "O O Si Si Si O O O Si O O Si O O Si O Si O Si Si O O O O O Si O Si O O O O Si O Si Si O O Si O O O O Si O O O O O O Si O O Si O O O O O O Si O Si O Si Si O O O Si Si O O O O O O O Hf O O Hf O Hf O Hf Hf O Hf O Hf Hf O O Hf O O O Hf O O O O O O Hf O O Hf O O Hf O O Hf O Hf O Hf O Hf Hf Hf O Hf O Hf O O O Hf O O O O O O O O O Hf O O Hf O O O O Sn O Sn O O O Ce Sn Sn O Sn O O O Sn Ce O O O O", "tags": "111000111001100110111010000111100000001000100111101011110011111010111000221111211121221112211211222122211221112111112111122122111212121122111112111111111111111111111111", "positions_angstrom": [[5.428, 8.358, 10.245], [8.988, 1.32, 10.718], [1.004, 6.686, 11.501], [5.177, 0.056, 7.128], [10.236, 8.836, 7.514], [8.065, 0.122, 8.827], [5.732, 4.437, 13.037], [1.67, 7.964, 12.204], [5.527, 0.541, 12.646], [1.141, 4.42, 7.908], [4.697, 5.555, 5.947], [2.051, 4.265, 13.222], [6.386, 6.078, 18.564], [2.021, 5.082, 5.543], [1.091, 3.98, 6.341], [5.754, 6.274, 15.567], [5.682, 7.24, 11.395], [6.965, 6.523, 7.091], [9.314, 10.364, 9.947], [4.805, 4.63, 9.74], [1.305, 6.324, 9.922], [5.476, 10.496, 8.691], [8.171, 6.914, 9.455], [4.266, 1.364, 6.729], [8.49, 2.088, 7.098], [3.159, 6.142, 6.073], [2.283, 10.496, 5.757], [4.736, 9.78, 9.947], [1.179, 5.443, 12.505], [0.574, 0.229, 10.554], [5.194, 3.331, 10.646], [9.384, 10.019, 6.718], [2.674, 8.983, 6.271], [4.204, 9.258, 6.849], [2.622, 1.268, 6.741], [8.585, 3.684, 6.754], [8.774, 4.814, 7.935], [2.877, 6.382, 7.66], [2.112, 0.498, 9.851], [6.706, 0.15, 6.522], [2.934, 7.616, 5.389], [1.292, 8.655, 7.103], [9.536, 1.378, 13.266], [8.154, 0.487, 7.249], [1.854, 2.555, 6.163], [8.674, 9.249, 10.99], [3.213, 4.612, 9.481], [4.994, 7.515, 12.792], [2.504, 1.593, 10.972], [9.471, 7.399, 7.321], [4.768, 3.417, 12.22], [7.084, 4.106, 6.164], [7.32, 7.263, 11.796], [8.348, 1.592, 12.149], [7.128, 0.609, 12.489], [8.726, 5.379, 17.003], [10.009, 3.853, 5.908], [5.543, 4.683, 8.311], [5.272, 5.888, 10.639], [9.815, 6.966, 11.598], [8.545, 7.671, 10.791], [7.843, 3.117, 12.255], [10.094, 5.192, 16.104], [2.164, 1.002, 8.301], [7.237, 4.04, 13.435], [2.068, 5.464, 8.724], [3.313, 4.044, 12.251], [3.11, 9.698, 9.789], [5.132, 10.09, 13.875], [8.352, 6.4, 7.953], [6.032, 5.204, 6.837], [10.206, 9.215, 9.094], [9.716, 3.909, 22.724], [2.21, 10.77, 22.105], [10.087, 6.407, 15.027], [10.592, 1.087, 18.53], [10.185, 0.586, 15.779], [4.922, 0.793, 18.012], [3.652, 9.17, 22.554], [3.993, 7.852, 18.111], [8.174, 2.128, 17.169], [8.28, 9.12, 19.342], [10.294, 9.254, 24.369], [6.204, 4.186, 21.22], [2.24, 2.175, 24.03], [3.421, 2.133, 22.367], [4.414, 6.144, 19.362], [5.13, 6.158, 21.298], [3.938, 2.368, 18.944], [4.47, 3.952, 22.52], [9.027, 1.991, 22.52], [0.895, 0.598, 20.412], [7.82, 7.657, 21.847], [7.151, 5.326, 23.265], [6.26, 10.861, 21.466], [3.645, 5.546, 17.382], [10.106, 7.604, 22.483], [7.553, 8.316, 24.295], [6.278, 7.19, 23.344], [4.879, 1.6, 20.549], [10.221, 10.745, 22.229], [1.845, 4.126, 22.231], [2.321, 9.221, 24.184], [7.157, 2.55, 21.823], [1.097, 5.428, 16.774], [0.967, 7.496, 23.944], [2.064, 7.385, 22.245], [10.447, 9.32, 20.166], [8.663, 5.415, 19.127], [2.598, 5.694, 20.322], [2.233, 5.601, 24.253], [5.243, 8.014, 14.712], [2.227, 3.45, 18.445], [10.066, 8.784, 14.08], [8.8, 2.232, 18.992], [2.413, 2.294, 20.545], [9.06, 5.813, 22.485], [5.268, 9.41, 16.257], [1.2, 4.02, 20.165], [7.501, 8.188, 14.608], [0.773, 7.455, 20.393], [3.364, 5.746, 22.545], [0.852, 3.958, 23.925], [10.036, 3.931, 18.893], [8.723, 9.113, 22.89], [10.236, 1.993, 24.212], [8.858, 7.091, 13.648], [10.434, 5.628, 20.744], [10.271, 2.3, 20.803], [7.72, 10.906, 22.888], [2.386, 7.182, 16.964], [10.257, 5.784, 24.265], [7.536, 0.555, 15.185], [5.737, 8.961, 22.107], [7.887, 5.195, 20.928], [3.399, 8.836, 20.583], [4.282, 7.337, 23.605], [4.648, 0.594, 22.792], [8.175, 0.572, 20.129], [1.344, 7.483, 18.559], [8.751, 9.571, 15.548], [2.508, 10.726, 18.782], [7.362, 3.648, 19.118], [1.028, 10.843, 23.818], [2.504, 1.82, 16.25], [9.159, 7.334, 19.39], [6.241, 9.483, 19.635], [8.498, 9.278, 17.448], [1.048, 1.264, 12.369], [4.65, 3.13, 16.886], [8.944, 2.146, 15.349], [8.138, 5.316, 13.597], [3.144, 7.703, 14.963], [2.639, 4.589, 14.688], [5.367, 0.901, 15.882], [1.291, 10.974, 17.037], [4.308, 9.606, 18.974], [4.796, 4.113, 19.59], [2.632, 3.887, 16.525], [1.11, 2.978, 13.237], [1.528, 9.106, 16.263], [1.989, 10.571, 13.578], [1.606, 8.749, 14.098], [6.275, 4.782, 16.876], [4.933, 2.015, 13.048], [10.188, 3.679, 15.53], [4.939, 0.196, 11.228], [7.241, 3.25, 14.868]]}, "run_times": ["melt and quench of 2 cells with the learned potential PET-MAD, 64 runs (168 atoms): 2,030 to 7,468 s each on 4 vCPUs (AMD EPYC, Intel Xeon).", "r²SCAN relaxation, 128 runs (168 atoms): 374 to 7,427 s each on 16 vCPUs (AMD EPYC, Intel Xeon).", "HSE06 single point, 3 runs (168 atoms): 549 to 1,929 s each on 16 vCPUs (AMD EPYC, Intel Xeon)."]}